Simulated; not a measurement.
{"step": "Si3H8* → SiH3SiH2SiH2* + H*", "covered_by": "O*, 15 in the cell, or 12.1 a nm²", "face": "tetragonal MoSi₂(112)", "about": "Part of a network of reactions for the thermal atomic layer deposition of MoSi2 on itself. The slab was cut from the crystal at rev-vdW-DF2's lattice (a = 3.215, c = 7.867 Å), and is 8.3 Å thick, with its lowest 57% of atoms held and Si outermost. In rev-vdW-DF2 it had the lowest surface energy of 19 endings of 9 low-index faces that aren't polar, each in its smallest cell, at chemical potentials midway between those of the film's equilibria with its two neighbouring solids. In rev-vdW-DF2's tests of this slab with Cl, CO and an adatom, a finer k-mesh than the energies' moved an energy of adsorption by up to 0.02 eV (1.8%), a wider cell (where the site was the same) by 0.03 eV (2.3%), and more held layers by 0.09 eV (7.4%), where the percentages are of those energies' mean size. Its outer atoms shift off their symmetric places, in patterns that lie within 0.02 eV a cell of one another. The film is taken to be this form of the crystal, though it may grow in another, or be amorphous.", "method": "Plane-wave PAW DFT in our DFT code. rev-vdW-DF2 made the structures and vibrations, from starts that learned potentials proposed, and r²SCAN+rVV10, optB88-vdW and RPBE are single points on those structures. optB88-vdW is close kin to rev-vdW-DF2, so their agreement shows little. RPBE has no dispersion, so it binds large fragments too weakly, to the slab and to each other. A star marks what is adsorbed. Energies are electronic, with no zero-point energy unless they say so. PET-MAD ran with D3 dispersion. The slab is Mo24Si60, with its lowest 48 atoms held, in a cell of 1.24 nm² by 27.5 Å, with a dipole correction. Its k-mesh is 2×2 shifted for structures and 3×3 for energies, which are extrapolated from a Gaussian smearing of 0.2 eV. Each energy had a search for lower electronic states. rev-vdW-DF2's also tested for a magnet, and the other methods have spin only where it found one. In a bond or a structure the slab's atoms are marked (s) and the layer's (l), and z is from the slab's highest atom under the layer alone. Atoms count as bonded within 1.22 times the sum of their covalent radii plus 0.1 Å, and hollows of different stacking aren't told apart. Wavenumbers are with the slab held still, so by the reduced mass the stretch of a bond to one of its atoms is too low, by up to about half where that atom is much the lighter. The layer is held still too, so the stretch of a heavy atom's bond to one of its light atoms can be several times too low. The layer's copies are spectators, and whatever the equation names is added to them. Every structure has that same count, which stay whole on the slab but are arranged anew, and its energy is taken against the layer alone, as its own search arranged it, which needn't be the lowest way. What is added can squeeze the spectators into the rest of a small cell, which can cost more than on a wide face at this coverage. Only a metal atom that is added, bare or in a complex, may bond to spectators, and not if one of its ligands is their like. Any other bond to one counts as another species, and so as another step. Whether such a layer would form, or last at a process's temperature, isn't tested here. Each reactant and product is at its lowest found, in a cell of its own with the whole layer. But Si3H8* was sought by landing the free molecule, so a lower form may lie behind a barrier. A path may pass through such a form, and the values still count from the given one.", "the_layer_alone_in_rev-vdW-DF2": {"copies_by_their_bonds": {"O to 2 Si": 9, "O to 1 Mo and 2 Si": 6}, "it_rebuilds_the_face": "It moves atoms of the slab by up to about 1.5 Å."}, "search": "The learned potential PET-MAD began 18 scans and 40 guesses with the bonds half made, tried tops in 80 further arrangements of the spectators, and refined the lowest. DFT tried 1 of its lowest paths, and a lower one may exist. Moves between sites, of the spectators too, are taken to be faster than the step.", "known_errors": ["Against 15 barriers of small molecules on Ru, Rh, Ir and NiAl, derived from measurements (three are those of functionals that match molecular beams, one of them RPBE), the mean absolute error was 0.41 eV (46% of the mean size) in rev-vdW-DF2, 0.50 (55%) in r²SCAN+rVV10, 0.35 (39%) in optB88-vdW and 0.16 (18%) in RPBE. On average rev-vdW-DF2 put the 7 from the gas 0.56 eV (77%) too low, the 5 splittings on the surface 0.29 eV (31%) too low and the 3 recombinations 0.28 eV (22%) too high. In rev-vdW-DF2, 29 differences between them of over 0.2 eV (0.87 on average) were 58% off, and 86% had the right sign. So rev-vdW-DF2 missed our pass mark (0.2 eV and 25%, with differences under 50% off and 85% right in sign). RPBE met it. Trends between faces are barely tested. No measured case had a halogen, a precursor or a large ligand, or was on Mo or a silicide.", "That check is of clean faces. Among spectators only two values were checked, water's binding among O on Ru and CO's barrier to burning among O on Rh (with 0.44 of a layer, against the measured 0.5), and the mean absolute error was 0.18 eV (20% of the mean size) in rev-vdW-DF2, 0.33 (37%) in r²SCAN+rVV10, 0.18 (21%) in optB88-vdW and 0.27 (30%) in RPBE. These are too few for a pass.", "A lower arrangement may exist. A fragment that is no step's reactant has seldom had such a start.", "Of 161 random states and tops on covered faces, a search twice as long from another seed found one lower by over 0.1 eV for 29 (18%), by 1.12 eV at most, and only a higher one for 25. It found one for 1 of the 2 that had none.", "In 14 random cases with no spin in the narrower cells, VASP's r²SCAN+rVV10 gave the saddles' heights over their two ends within 0.008 eV of this program's on average (1.0% of their mean size), and 0.04 eV at worst."], "outcome": "The top is a saddle that was converged on DFT's forces, with a negative curvature along its mode. DFT relaxations from its two sides gave the structures before and after it. Those could stop at 0.05 eV/Å, so either may be a shelf and no true minimum. The saddle's mode hardly changes the reacting Si–H distance, so it's mainly another motion, such as a turn, a slide or an approach to the slab.", "top_above_the_reactants_eV": {"covered": {"rev-vdW-DF2": 0.75, "r²SCAN+rVV10": 0.65, "optB88-vdW": 0.91, "RPBE": 0.91, "range": "0.26 eV, 32% of their mean size (0.26 eV without RPBE)"}, "clean": {"rev-vdW-DF2": 0.3, "r²SCAN+rVV10": 0.32, "optB88-vdW": 0.39, "RPBE": 0.46}}, "top_above_the_free_molecule_eV": {"covered": {"rev-vdW-DF2": -0.01, "r²SCAN+rVV10": -0.11, "optB88-vdW": -0.02, "RPBE": 1.17, "range": "1.28 eV, 391% of their mean size (0.10 eV without RPBE)", "signs": "differ, but only by RPBE's"}, "clean": {"rev-vdW-DF2": -0.24, "r²SCAN+rVV10": -0.21, "optB88-vdW": -0.25, "RPBE": 0.74}}, "top_above_the_products_eV": {"covered": {"rev-vdW-DF2": 0.99, "r²SCAN+rVV10": 1.07, "optB88-vdW": 1.03, "RPBE": 1.1, "range": "0.11 eV, 11% of their mean size (0.08 eV without RPBE)"}, "clean": {"rev-vdW-DF2": 1.46, "r²SCAN+rVV10": 1.65, "optB88-vdW": 1.53, "RPBE": 1.6}}, "reaction_energy_eV": {"covered": {"rev-vdW-DF2": -0.24, "r²SCAN+rVV10": -0.43, "optB88-vdW": -0.12, "RPBE": -0.2, "range": "0.31 eV, 125% of their mean size (0.31 eV without RPBE)", "signs": "agree"}, "clean": {"rev-vdW-DF2": -1.16, "r²SCAN+rVV10": -1.33, "optB88-vdW": -1.14, "RPBE": -1.14}}, "rise_of_the_top_from_the_clean_face_eV": {"rev-vdW-DF2": 0.23, "r²SCAN+rVV10": 0.09, "optB88-vdW": 0.23, "RPBE": 0.43, "range": "0.34 eV, 139% of their mean size (0.14 eV without RPBE)", "signs": "agree"}, "rates": {"about": "By transition-state theory, at kT/h over the highest in free energy of the top and the two sides, with no tunnelling, diffusion or count of equivalent paths. Where two fragments meet, a constant is per site, and is to be multiplied by both coverages. The adsorbate's atoms vibrate harmonically on a rigid slab, with imaginary modes and those under 50 cm⁻¹ raised to that, which understates the entropy of what is loosely bound. They leave out the layer's own vibrations and the entropy of its arrangements.", "°C": [200, 300, 400], "forward": {"rev-vdW-DF2_zero_point_change_to_the_top_eV": -0.02, "rev-vdW-DF2_prefactor_over_the_top_at_300_°C_per_s": "7.6e+11", "log10_rate_constant_per_s": {"rev-vdW-DF2": [4.1, 5.4, 6.4], "r²SCAN+rVV10": [5.2, 6.4, 7.2], "optB88-vdW": [2.4, 4.1, 5.2], "RPBE": [2.4, 4.0, 5.2], "range": [2.8, 2.4, 2.0], "range_without_RPBE": [2.8, 2.3, 2.0]}}, "backward": {"rev-vdW-DF2_zero_point_change_to_the_top_eV": -0.01, "rev-vdW-DF2_prefactor_over_the_top_at_300_°C_per_s": "6.1e+12", "log10_rate_constant_per_s": {"rev-vdW-DF2": [2.3, 4.2, 5.5], "r²SCAN+rVV10": [1.4, 3.4, 4.9], "optB88-vdW": [2.0, 3.9, 5.2], "RPBE": [1.1, 3.2, 4.6], "range": [1.2, 1.0, 0.9], "range_without_RPBE": [0.9, 0.8, 0.6]}}, "from_the_gas": {"about": "Of an ideal gas that is trapped at every collision, and then either leaves or takes this step, on 15 sites a nm². It assumes a free way to where the path begins, which may be a ready hole in the layer, so the real chance may be orders of magnitude lower.", "collisions_per_site_and_s_at_10_Pa": [8400.0, 7600.0, 7000.0], "log10_chance_per_collision_if_the_way_in_is_free": {"rev-vdW-DF2": [-5.9, -5.7, -5.6], "r²SCAN+rVV10": [-4.8, -4.8, -4.9], "optB88-vdW": [-5.7, -5.6, -5.5], "RPBE": [-18.4, -16.1, -14.4], "range": [13.6, 11.3, 9.5], "range_without_RPBE": [1.1, 0.9, 0.7]}}}, "in_rev-vdW-DF2": {"apart": {"Si3H8*": "H to 1 Si", "H*": "H to 1 Mo and 1 Si", "SiH3SiH2SiH2*": "Si to 1 Si; H to 1 Si"}, "along_the_path": {"before": {"eV_against_the_top_on_the_structures_mesh": -0.69, "parting_Si1–H2_Å": 1.49, "bonded": "H to 1 Si"}, "top": {"eV_against_the_top_on_the_structures_mesh": 0.0, "parting_Si1–H2_Å": 1.55, "bonded": "H to 1 Si"}, "after": {"eV_against_the_top_on_the_structures_mesh": -0.33, "parting_Si1–H2_Å": 2.17, "bonded": "Si to 1 Mo and 1 Si; H to 1 Mo and 1 Si; H to 1 Si"}}, "at_the_top": {"bonds_to_the_slab_Å": {"H6–Si(s)": [1.89]}, "own_bonds_Å": {"Si1–H2": 1.55, "Si1–H3": 1.49, "Si1–H4": 1.49, "Si1–Si5": 2.37, "Si5–H6": 1.55, "Si5–H7": 1.49, "Si5–Si8": 2.35, "Si8–H9": 1.5, "Si8–H10": 1.49, "Si8–H11": 1.49}, "bader_charge_e": 0.11, "bader_charges_e": {"Si1": 1.9, "Si5": 1.07, "Si8": 2.12}, "work_function_eV": {"the_layer_alone": 5.82, "with_it": 5.15}, "wavenumbers_cm-1": "58i 50 58 91 94 124 143 194 352 368 424 435 457 492 545 574 673 780 822 834 875 897 906 920 947 1612 1774 2147 2149 2159 2170 2172 2186", "to_the_nearest_spectators_Å": ["Si1–O(l) 3.16", "Si5–O(l) 3.19", "H10–O(l) 3.22"], "structure_Å": "Si1 0.00 0.00 1.86; H2 -0.03 0.29 0.33; H3 0.04 1.29 2.61; H4 -1.27 -0.73 2.13; Si5 1.79 -1.45 2.40; H6 2.32 -2.10 1.10; H7 2.96 -0.69 2.93; Si8 1.10 -3.26 3.72; H9 0.78 -2.72 5.08; H10 -0.14 -3.84 3.12; H11 2.18 -4.28 3.82; Si(s) 3.50 -1.63 -0.31; O(l) 1.72 2.10 0.25; O(l) 2.62 -0.18 -0.40; O(l) -0.67 -6.18 0.98"}}, "notes": ["Si3H8* is bound differently on the clean face (no bond to the slab), so the two faces' values are of unlike states.", "In RPBE the reactant lies above the free molecule at this structure, so barriers and rates from that state mean little there."], "doubts": ["The barrier to getting through the layer from the gas has no estimate here, and may be what limits this step."], "notes_on_the_results": {"doubts": ["Si3H8*, with the layer, moves an atom of the slab by about 1.46 Å, so it doesn't simply lie on the face as that was cut.", "H*, with the layer, moves an atom of the slab by about 1.48 Å, so it doesn't simply lie on the face as that was cut.", "SiH3SiH2SiH2*, with the layer, moves an atom of the slab by about 1.46 Å, so it doesn't simply lie on the face as that was cut.", "The top, with the layer, moves an atom of the slab by about 1.47 Å, so it doesn't simply lie on the face as that was cut."]}, "run_times": ["a search for a fragment's layers with the learned potential PET-MAD (105 atoms): 2,355 s on 16 vCPUs (AMD EPYC).", "anneals by molecular dynamics, and relaxations with a learned potential, and not DFT (99 atoms): 109 s on one shared H100.", "relaxations with a learned potential, and not DFT (99 atoms): 1 s on one shared H100.", "rev-vdW-DF2 relaxation of a slab in our DFT code, 5 runs (99 atoms): 56 to 174 s each on 16 vCPUs (AMD EPYC).", "rev-vdW-DF2 single point on a slab in our DFT code, with a search for lower electronic states, 4 runs (99 to 110 atoms): 34 to 460 s each on 16 vCPUs (AMD EPYC).", "a search for a fragment's poses with the learned potential PET-MAD (95 atoms): 628 s on 16 vCPUs (AMD EPYC).", "a search for a step's saddles with the learned potential PET-MAD, 2 runs (95 to 110 atoms): 1,623 to 1,645 s each on 16 vCPUs (AMD EPYC).", "a search for a fragment's poses among spectators with the learned potential PET-MAD (110 atoms): 527 s on 16 vCPUs (AMD EPYC).", "rev-vdW-DF2 search for a saddle and its ends in our DFT code, with the learned potential PET-MAD choosing the steps (110 atoms): 1,270 s on 16 vCPUs (Intel Xeon).", "r²SCAN+rVV10 single point on a slab in our DFT code, with a search for lower electronic states, 2 runs (99 to 110 atoms): 122 to 184 s each on 16 vCPUs (AMD EPYC).", "optB88-vdW single point on a slab in our DFT code, with a search for lower electronic states, 2 runs (99 to 110 atoms): 56 to 73 s each on 16 vCPUs (AMD EPYC).", "RPBE single point on a slab in our DFT code, with a search for lower electronic states, 2 runs (99 to 110 atoms): 50 to 169 s each on 16 vCPUs (AMD EPYC, Intel Xeon).", "rev-vdW-DF2 force constants of an adsorbate by finite differences in our DFT code, 2 runs (110 atoms): 422 to 497 s each on 16 vCPUs (AMD EPYC)."]}